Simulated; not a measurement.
{"formula": "Mg2P2Se6", "space_group": "R-3", "property": "point defect", "of": {"defect": "Sb on Se's site"}, "method": {"name": "HSE06 supercell at one k-point, with the atoms held where r²SCAN+rVV10 left them after a search in PBEsol, and corrected for its size, with a higher spin's energy counted from its closed shell's by a second code", "program": "VASP 6.6.1, with our DFT code for the band gap and the permittivities, our DFT code for the energy of a higher spin against its closed shell, and pydefect 0.10.1 for the correction", "known_error": "Only two deep acceptors' levels were checked, which were 0.06 and 0.13 eV deeper than measured. None of those checks against measurement had a state whose energy was counted from its closed shell's by a second code, as one is here."}, "notes": ["Charges from +3 to −1 were calculated, in a supercell of 50 atoms whose images lie 10.0 Å apart. There, at one mean-value k-point, away from Γ, VASP relaxed 15 defect structures with PBEsol, and then, with r²SCAN+rVV10, the best at each charge that the defect held. A relaxation stops, often at its first step in the second functional, once it is predicted to gain under 4 meV more in the first or 8 meV in the second, and that gain is counted. One that runs out of steps may have up to 50 meV left. The size correction (after Kumagai and Oba) uses a static permittivity of 5.0 to 10.5 by axis.", "The remaining notes are on the crystal's structure and ground state.", "The gap in r²SCAN+rVV10 is typically 20 to 30% too narrow, by our tests."], "caution": "Some of these results are doubtful; see the notes after them.", "values": {"host_band_gap_eV": 3.01, "stable_charges": [3, 2, 1, 0, -1], "transition_levels": [{"charges": "+3/+2", "above_valence_band_eV": null, "below_conduction_band_eV": null}, {"charges": "+2/+1", "above_valence_band_eV": null, "below_conduction_band_eV": null}, {"charges": "+1/0", "above_valence_band_eV": 0.82, "below_conduction_band_eV": 2.18}, {"charges": "0/-1", "above_valence_band_eV": 1.48, "below_conduction_band_eV": 1.52}]}, "structure": {"cell": {"a": 6.394, "c": 20.234}, "sites": [["Mg", "6c", 0, 0, 0.1678], ["P", "6c", 0, 0, 0.4451], ["Se", "18f", 0.0016, 0.3384, 0.2514]], "relaxed_in": "r²SCAN+rVV10", "starting_structure": "a measured one from the Crystallography Open Database"}, "ground_state": {"method": "r²SCAN+rVV10", "program": "our DFT code", "energy_above_hull_meV_per_atom": 0, "magnetic_order": "none"}, "notes_on_the_results": {"notes": ["VASP then ran HSE06 on five of the defect's structures and on the perfect cell, with the atoms held. Those are the states that were stable in r²SCAN or might become so, and the hybrid hasn't tested any other charge. The valence-band top is the perfect cell's highest level, moved by r²SCAN's step from its k-point to the true top, and the gap of 3.0 eV is HSE06's by our DFT code.", "As the Fermi level rises through the gap, the defect's charge goes from +3 to +2, then +1, then 0, then −1. (+1/0) lies 0.82 eV above the valence-band top and 2.18 eV below the conduction-band bottom. (0/−1) lies 1.48 eV above the valence-band top and 1.52 eV below the conduction-band bottom.", "At a charge of −1, it has 1 P at 2.45 Å and 2 Mg at 2.92 Å, where Se had 1 P at 2.19 Å and 2 Mg at 2.74 Å, and lies 0.3 Å off the site. At a charge of 0, with one unpaired electron and 61% of the atoms' spin on one Sb, it has 1 P at 2.49 Å and 1 Mg at 2.97 Å, where Se had 1 P at 2.19 Å and 1 Mg at 2.74 Å, and lies 0.4 Å off the site. At a charge of +1, with two unpaired electrons and 58% of the atoms' spin on one Sb, it has 1 P at 2.56 Å, where Se had 1 P at 2.19 Å, and lies 0.5 Å off the site. At a charge of +2, with one unpaired electron and 63% of the atoms' spin on one Sb, it has 1 P at 2.65 Å and 2 Se at 2.69 to 3.20 Å, where Se had 1 P at 2.19 Å, and lies 1.0 Å off the site. At a charge of +3, it has 5 Se at 2.73 to 2.92 Å, where Se had 1 P at 2.19 Å (of which 1 P is now 4.03 Å away), and lies 2.6 Å off the site.", "Where a closed shell's last filled and first empty orbitals lay close in energy and were at least partly localised, our DFT code relaxed it in r²SCAN+rVV10 both without spin and as a triplet. For the charge of +1, where they lay 0.87 eV apart, the triplet was then relaxed in VASP too, and there it lies 0.18 eV lower than the closed shell, and so takes its place. Our DFT code then ran HSE06 on both spins, each held at its own structure in r²SCAN+rVV10. The higher spin's energy is VASP's for the closed shell plus our DFT code's difference, and its atoms' spins are our DFT code's, by Hirshfeld's partition. In HSE06 the triplet at +1 is 0.07 eV lower than the closed shell, and takes its place. That is too near for HSE06 to settle the spin. No state with opposed spins and no net moment was sought.", "Where this defect's charge is +3, an atom has left its site, or a carrier lies some way off, so the defect has no clear centre. The size correction's point charge is then put at whichever of several places, among the defect's parts, makes the correction largest. One point charge describes so extended a defect only roughly, so that energy and its levels are less sure.", "That near the valence-band top, and at so high a charge, (+3/+2) may not lie in the gap at all, given the error of the correction for the cell's size.", "Each charge's spin was chosen in PBEsol, unless a triplet was run as above, and at a k-point that splits degenerate levels, so a higher one may be the true one. At a charge of +3 it has moved so far that it is really an interstitial beside a vacancy. Only the nearest neighbours are listed, so longer bonds may be left out.", "HSE06 often makes so wide a gap too narrow, by a few tenths of an eV or, in the widest, by over 2 eV, so levels may lie further from one edge or both than is given, and one just inside the true gap may be missed.", "With two or more holes, this defect may have a lower structure than the search found, since the atoms around it can then bond or move in more ways than were tried. So the values that this is likeliest to change aren't given, and the others are for the structures that were found."]}, "run_times": {"this_property": ["Our DFT code, r²SCAN single point, 2 runs (10 atoms): 6 s (50 k-points) and 24 s (196 k-points) on 4 vCPUs (Intel Xeon).", "Our DFT code, r²SCAN single point with band energies, 4 runs (10 atoms): from 7 s (50 k-points, bands at 45 k-points) to 22 s (50 k-points, bands at 65 k-points) on 4 vCPUs, summing to 48 s.", "Our DFT code, HSE06 single point with band energies (10 atoms, 50 k-points, bands at 4 k-points): 74 s on 16 vCPUs (AMD EPYC).", "Our DFT code, r²SCAN DFPT Γ-point phonons, permittivity and Born charges with their ground state (10 atoms, 81 k-points, further k-points of its own for the field's response): 52 s on 16 vCPUs (AMD EPYC).", "pydefect, finite-size charge corrections, 23 runs: 2 to 5 s each on 4 vCPUs, summing to 56 s.", "Our DFT code, r²SCAN+rVV10 relaxation of a supercell's atoms, to compare its spins, 2 runs (50 atoms, 1 k-point): 2.2 min (4 steps) and 7.4 min (spin-polarised, 7 steps) on 4 vCPUs (Intel Xeon).", "Our DFT code, HSE06 single point of a supercell, to compare its spins, 2 runs (50 atoms, 1 k-point): 87 s and 3.0 min (spin-polarised) on 4 vCPUs (Intel Xeon).", "Its runs, timed or not, include those on the perfect crystal, and the semilocal search for the defect's structures."]}}